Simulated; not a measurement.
{"formula": "ScHCl", "space_group": "R-3m", "property": "optical response and colour of a metal", "method": {"name": "r²SCAN+rVV10", "program": "dft", "known_error": "In our tests on 21 metals, its reflectance near 633 nm missed the measured one by 4 percentage points in the median, but by 19 to 28 in copper, TiN and AuAl₂, and in an earlier test by 38 in VN."}, "notes": ["The spectrum is that of independent particles, without local fields or spin–orbit coupling. The free electrons' damping isn't calculated, but taken as 0.1 eV. The transitions between bands are smeared by 0.1 eV, and their lifetimes, which would smooth peaks and dips, are left out.", "A reflectance is a flat surface's at normal incidence, and the colour is that of its mirror reflection in daylight. They and ε are means over polarisations. The film is free-standing and has that mean ε, and the sunlight is AM1.5G. The sphere is far smaller than the wavelength, and a value for a range is a mean over photon energy. The dip is the lowest clear local minimum from 390 to 750 nm, and its place is only rough.", "Local fields would change ε most for light polarised perpendicular to its layers."], "caution": "Some of these results are doubtful; see the notes after them.", "values": {"unscreened_plasma_energy_of_free_electrons_eV": null, "polarisation_of_plasmon_and_onset": "none, as they are those of the mean ε", "lowest_plasmon_eV": null, "interband_onset_eV": null, "reflectance_percent": {"450 nm": 42, "550 nm": 31, "633 nm": 34, "650 nm": 35}, "permittivity_at_633_nm": {"ε1": 3.5, "ε2": 8.7}, "dip_in_reflectance": {"wavelength_nm": 520, "reflectance_percent": 31}, "interband_ε2": {"0.5 eV": 9.3, "0.75 eV": 6.9, "1 eV": 6.0, "1.25 eV": 5.8, "1.5 eV": 6.6, "2 eV": 8.3, "3 eV": 1.6, "5 eV": 1.6}, "colour_CIELAB": {"L*": 63, "a*": 9, "b*": -12, "C*": 15}, "sunlight_absorbed_by_an_opaque_piece_percent": 67, "daylight_through_a_10_nm_film_percent": 50, "width_of_hyperbolic_range_eV": 0.17, "absorption_of_a_small_sphere_in_water_um2_per_um3": {"400 to 700 nm": 33, "700 to 1350 nm": 6.6}, "mean_interband_ε2_from_800_to_2500_nm": 6.6}, "structure": {"cell": {"a": 3.474, "c": 26.338}, "sites": [["Sc", "6c", 0, 0, 0.119], ["H", "6c", 0, 0, 0.195], ["Cl", "6c", 0, 0, 0.3912]], "relaxed_in": "r²SCAN+rVV10", "starting_structure": "a calculated one from the Materials Project"}, "ground_state": {"method": "r²SCAN+rVV10", "program": "dft", "energy_above_hull_meV_per_atom": 0, "magnetic_order": "none"}, "notes_on_the_results": {"notes": ["In this method it is a semimetal, whose few free carriers depend on how the Fermi level is smeared. Their plasma energy comes out about 1.4 eV (1.7 across c and 0.2 along c), which is too rough to count as a value, and the plasmon gets none either.", "Up to 8 eV, the mean ε₂ of the transitions between bands has local peaks of 9.2 at 0.5 eV, 9.6 at 1.8 eV, 9.3 at 2.6 eV and 4.7 at 5.7 eV. It is already over 1 at 0.3 eV, the lowest energy that is looked at, so no onset is given. But it falls under 1 higher up. Counting only energies below 5 eV, it stays there longest from 3.53 eV, and that stretch ends at 4.72 eV.", "At 633 nm, by axis, ε is 4.2 + 7.3i across c and 2.2 + 11i along c. Depending on the polarisation, it reflects 31% across c and 41% along c, a contrast of 11 points by the unrounded values.", "Between 0.5 and 5 eV, a small sphere of it in water absorbs with its most prominent peak at 3.02 eV, where its cross-section for each volume is 199 μm² per μm³ and ε is −3.3 + 1.1i for the polarisation that absorbs most. The sphere's plasmon needs ε₁ near −3.5 and a small ε₂.", "From 3.02 eV to 3.19 eV the crystal is hyperbolic: ε₁ is negative for one polarisation and positive for another, and in both larger in size than ε₂. The loss matters least at 3.16 eV, where ε is −0.87 + 0.51i across c and 2.7 + 2.3i along c. Its lower end is set by the positive ε₁, and just beyond it ε is 2.2 + 2.2i along c. Its upper end is set by the negative ε₁, and just beyond it ε is −0.47 + 0.52i across c."]}, "run_times": {"this_property": ["r²SCAN+rVV10 single point with independent-particle optics (6 atoms, 784 k-points, 39 empty bands): 4.8 min on 4 vCPUs (AMD EPYC)."]}}